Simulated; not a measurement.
{"formula": "CaPdSn6", "space_group": "Amm2", "property": "Bader charges", "method": {"name": "r²SCAN, with Bader's analysis of the density", "program": "our DFT code", "known_error": "In our tests on over 100 crystals, our DFT code's and VASP's mean charges of an element differed by 0.01 e in the median, and by about 0.3 e at most, in perchlorates, where our DFT code's match a calculation with all the electrons."}, "notes": ["Sites are numbered by element in the order of the structure's list, and are given only where an element's atoms differ by 0.05 e or more.", "A Bader charge is not an oxidation state: in a salt it's usually smaller, and in an alloy it also counts how the atoms share the space.", "Our own script averages the atoms' charges, and gives any maximum of the density on a bond between two like atoms of a non-metal or metalloid to those atoms.", "Electrons between the atoms, as in an electride, count as an atom's unless the density has a maximum there.", "The values leave out spin–orbit coupling.", "The remaining notes are on the crystal's structure and ground state.", "r²SCAN puts grey tin, the reference for Sn, about 0.1 eV per atom too far below white tin, the metal (against the real difference in Mehl et al., arXiv:2010.07168). So a metal's formation energy can be about 0.1 eV too high for each Sn atom, as our fit to measured intermetallics also finds, with a wide scatter. That changes its energy above the hull only where elemental Sn is a competing phase."], "values": {"mean_charges_e": {"Ca": 1.37, "Pd": -0.73, "Sn": -0.11}, "charges_of_unlike_sites_e": {"Sn1": -0.11, "Sn2": -0.34, "Sn3": -0.12, "Sn4": 0.03}, "mean_basin_volumes_Å3": {"Ca": 15.5, "Pd": 21.5, "Sn": 28.3}}, "structure": {"cell": {"a": 4.311, "b": 8.67, "c": 11.048}, "sites": [["Ca", "2a", 0, 0, 0], ["Pd", "2a", 0, 0, 0.4019], ["Sn", "2b", 0.5, 0, 0.2336], ["Sn", "2b", 0.5, 0, 0.769], ["Sn", "4d", 0, 0.2452, 0.7441], ["Sn", "4e", 0.5, 0.1778, 0.5054]], "relaxed_in": "r²SCAN", "starting_structure": "a calculated one from the Alexandria database"}, "ground_state": {"method": "r²SCAN", "program": "our DFT code", "energy_above_hull_meV_per_atom": 149, "magnetic_order": "none"}, "run_times": {"this_property": ["Our DFT code, r²SCAN single point with Bader charges (8 atoms, 432 k-points): 43 s on 4 vCPUs (AMD EPYC)."]}}